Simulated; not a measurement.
{"formula": "Pb2CdPuO6", "space_group": "C2/m", "property": "relaxed structure and formation energy", "method": {"name": "r²SCAN", "program": "dft", "known_error": "On compounds of Pa to Cm in our tests, with or without rVV10, it missed over 50 measured formation enthalpies by 0.07 to 0.08 eV per atom and 147 volumes by 2.2% on average."}, "notes": ["A learned potential took the relaxation's first steps, and DFT finished it. No distortion of lower symmetry was looked for, except any that an order of spins or orbitals brings, so the crystal may be unstable against one.", "The values with spin–orbit coupling rest on a further run, with no atom moved and the spins started along c. All the others leave it out. With Pa to Cm we haven't tested the coupling's effect on the formation energy against measurement, and it can differ much between functionals and between programs.", "The hull is built from a list of measured and predicted phases of these elements, in the same method. Most of those were relaxed by a learned potential and then loosely by DFT, which in a few left the potential's cell as it was.", "In our tests the cohesive energies of Th to Cm missed by up to 1 eV per atom.", "Without spin–orbit coupling, which lowers free atoms of Tl, Pb, Bi and Po, the cohesive energy is too high.", "The density takes Pu's mass number as 244.", "A label such as O1 counts that element's sites, in the structure's order.", "Our list of phases has no other structure of this formula, so none was compared.", "A partly filled 5f shell has several states in r²SCAN, and a calculation can end in one that is up to 0.1 eV per atom above the lowest, with another gap and another ranking of the magnetic orders.", "The moments on plutonium are the spins alone, without the orbital moment, which opposes the spin and is usually as large or larger. The real moments on plutonium, and their order, may be quite different, or they may vanish.", "Plutonium has no stable isotope, so this crystal is radioactive.", "Its gap is called direct or indirect in the zone of the magnetic cell, which is twice as large as the crystal's primitive cell and folds its bands. r²SCAN puts the filled 5f levels of plutonium too high and the empty ones too low, so the real gap may be much wider than r²SCAN's, as it was by 1.5 to 2 eV in our tests of three dioxides.", "r²SCAN can choose the wrong magnetic order, or give one to a crystal that really has none."], "values": {"formation_energy_eV_per_atom": -1.846, "energy_above_hull_meV_per_atom": 48, "cohesive_energy_eV_per_atom": 4.54, "band_gap_eV": 1.14, "gap_is_direct": false, "least_direct_gap_eV": 1.21, "density_g_per_cm3": 9.28, "volume_Å3_per_atom": 15.51, "magnetic_order": "antiferromagnetic", "kind_of_order_is_decided_in_this_method": true, "net_moment_μB_per_formula_unit": 0.0, "formation_energy_with_spin_orbit_eV_per_atom": -1.831, "band_gap_with_spin_orbit_eV": 1.08, "dimensions_of_bonding": 3, "is_polar": false, "nearest_neighbours_Å": {"Pu–O": 1.87, "Cd–O": 2.26, "Pb–O": 2.42}, "neighbours": {"Pb": "5 O (2 at 2.42, 2 at 2.46 and 1 at 2.94 Å) [2 more O at 3.10 Å]", "Cd": "6 O (4 at 2.26 and 2 at 2.47 Å) [CdO₆ octahedron, angles 81 to 99°]", "Pu": "6 O (2 at 1.87 and 4 at 2.19 Å, the nearest two 180° apart) [PuO₆ octahedron, uneven bonds, angles 85 to 95°]", "O1": "1 Pu at 1.87 Å, 1 Cd at 2.47 Å and 1 Pb at 2.94 Å", "O2": "1 Pu at 2.19 Å, 1 Cd at 2.26 Å and 2 Pb at 2.42 and 2.46 Å"}, "shortest_distances_of_other_pairs_Å": {"Pb–Pu": 3.48, "Pb–Cd": 3.48, "Pb–Pb": 3.83}, "lowest_mixture_of_other_formulas": [{"formula": "Pb3O4", "space_group": "P4_2/mbc", "share_of_atoms": 0.35, "formation_energy_eV_per_atom": -1.166, "structure_is_from": "the Materials Project"}, {"formula": "PbCd2O4", "space_group": "Pbam", "share_of_atoms": 0.35, "formation_energy_eV_per_atom": -1.175, "structure_is_from": "the Materials Project"}, {"formula": "PuO2", "space_group": "Fm-3m", "share_of_atoms": 0.3, "formation_energy_eV_per_atom": -3.581, "structure_is_from": "the Materials Project"}], "energy_above_that_mixture_meV_per_atom": 48}, "structure": {"cell": {"a": 10.501, "b": 5.912, "c": 6.24, "beta": 126.8}, "sites": [["Pb", "4i", 0.2525, 0, 0.697], ["Cd", "2a", 0, 0, 0], ["Pu", "2d", 0, 0.5, 0.5], ["O", "4i", 0.2861, 0, 0.2005], ["O", "8j", 0.0705, 0.2498, 0.3293]], "relaxed_in": "r²SCAN", "before_relaxation": {"source": "a calculated one from the Alexandria database", "space_group": "C2/m", "cell": {"a": 10.589, "b": 5.981, "c": 6.222, "beta": 125.56}, "sites": [["Pb", "4i", 0.251, 0, 0.6989], ["Cd", "2a", 0, 0, 0], ["Pu", "2d", 0, 0.5, 0.5], ["O", "4i", 0.2886, 0, 0.1933], ["O", "8j", 0.0698, 0.2515, 0.3301]]}}, "notes_on_the_results": {"notes": ["The lowest orders that were compared lie within 1 meV per magnetic atom of each other, so in this method the crystal would order only below about 10 K, if at all, unless other pairs of spins couple more strongly.", "Through its 5 O, Pb shares edges with 2 Pb, 1 Cd and 1 Pu, and corners with 3 Cd and 3 Pu. Through its 6 O, Cd shares edges with 2 Pb, and corners with 6 Pb and 6 Pu. Through its 6 O, Pu shares edges with 2 Pb, and corners with 6 Pb and 6 Cd.", "The formation energy is relative to fcc Pb, hcp Cd, distorted δ-Pu (not its usual form, antiferromagnetic in r²SCAN, unlike the real metal) and O₂ molecules.", "Spin–orbit coupling changes the gap by at most a third, and on average narrows the direct gaps by under a third of the least one, so the bands are taken not to be inverted by it."]}, "run_times": {"relaxation_and_ground_state": ["The learned potential PET-OMat, first guess at the structure, which DFT may not use (10 atoms): 8 s on 4 vCPUs (Intel Xeon).", "r²SCAN single point, 7 runs: from 11 s (10 atoms, 72 k-points, light settings) to 82 s (20 atoms, 36 k-points, spin-polarised, light settings) on 4 vCPUs (Intel Xeon), summing to 4.4 min.", "r²SCAN single point, 14 runs (spin-polarised): from 12 s (20 atoms, 48 k-points, light settings) to 62 s (20 atoms, 144 k-points) on 16 vCPUs, summing to 7.7 min.", "r²SCAN relaxation (10 atoms, 5×5×5 k-mesh, spin-polarised, 9 steps): 39 s on 16 vCPUs (AMD EPYC).", "r²SCAN single point with band energies, 4 runs (20 atoms, spin-polarised): from 25 s (24 k-points, bands at 12 k-points) to 3.5 min (144 k-points, bands at 145 k-points) on 16 vCPUs, summing to 6.3 min.", "r²SCAN+SOC single point with band energies, 2 runs (20 atoms, 24 k-points): 4.0 min (bands at 12 k-points) and 12 min (with a search for the band edges over many further k-points) on 16 vCPUs.", "Together these used 8.4 vCPU-hours."]}}